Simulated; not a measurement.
{"formula": "InAs", "space_group": "Fm-3m", "property": "relaxed structure and formation energy", "method": {"name": "r²SCAN", "program": "dft", "known_error": "On compounds other than oxides and halides in our tests, it missed measured formation enthalpies by 0.06 eV per atom and volumes by 1.6% on average. Its competing phases and elements may have used any of our builds. Put on one zero, their energies agreed within 0.13 meV per atom in nine of ten, but about one magnetic run in fifty ended in another state."}, "notes": ["A learned potential took the relaxation's first steps, and DFT finished it. No distortion of lower symmetry was looked for, except any that an order of spins or orbitals brings, so the crystal may be unstable against one.", "The hull is built from a list of measured and predicted phases of these elements, in the same method. Most of those were relaxed by a learned potential and then loosely by DFT, which in a few left the potential's cell as it was.", "The states at the Fermi level are averaged over about 0.1 eV.", "A real form can lie above another if it is made at high pressure or temperature. DFT can also misrank two forms, as r²SCAN puts rutile above anatase, and hcp Co above bcc."], "values": {"formation_energy_eV_per_atom": -0.149, "energy_above_hull_meV_per_atom": 241, "cohesive_energy_eV_per_atom": 2.78, "band_gap_eV": 0.0, "states_at_fermi_level_per_eV_per_atom": 0.58, "unenhanced_sommerfeld_coefficient_mJ_per_K2_per_mol_of_atoms": 1.37, "density_g_per_cm3": 6.86, "volume_Å3_per_atom": 22.96, "magnetic_order": "none", "dimensions_of_bonding": 3, "is_polar": false, "nearest_neighbours_Å": {"In–As": 2.84}, "neighbours": {"In": "6 As at 2.84 Å [InAs₆ octahedron]", "As": "6 In at 2.84 Å"}, "lowest_mixture_of_other_formulas": [{"formula": "InAs3", "space_group": "R-3m", "share_of_atoms": 0.667, "formation_energy_eV_per_atom": -0.121, "structure_is_by_analogy": true}, {"formula": "In", "share_of_atoms": 0.333}], "energy_above_that_mixture_meV_per_atom": -69}, "measured": ["Measured on InAs (cubic, F-43m): band gap 0.36 eV (300 K).", "Measured on InAs (zinc blende, F-43m): band gap 0.36 eV.", "Measured on InAs (phase not stated): band gap 0.36 eV (direct, approximate value).", "Measured on InAs (zinc blende, F-43m): cohesive energy 549 kJ/mol.", "Measured on InAs (F-43m): cohesive energy 145 kcal/mol (four-coordinate structure).", "Measured on InAs (sphalerite, F-43m): density 5.66 g/cm³.", "Measured on InAs (cubic, F-43m): density 5.67 g/cm³ (298 K).", "Measured on InAs (zinc blende, F-43m): density 5.58 g/cm³.", "Measured on InAs (F-43m): formation enthalpy -58.6 kJ/mol (298 K).", "Measured on InAs (F-43m): formation enthalpy -0.304 eV/atom (298 K).", "Measured on InAs (F-43m): volume 27.79 Å³/atom (diffraction)."], "structure": {"cell": {"a": 5.685}, "sites": [["In", "4a", 0, 0, 0], ["As", "4b", 0.5, 0.5, 0.5]], "relaxed_in": "r²SCAN", "before_relaxation": {"source": "a calculated one from the Materials Project", "space_group": "Fm-3m", "cell": {"a": 5.755}, "sites": [["In", "4a", 0, 0, 0], ["As", "4b", 0.5, 0.5, 0.5]]}}, "notes_on_the_results": {"notes": ["Through its 6 As, In shares edges with 12 In, and corners with 6 In (In–As–In 180°).", "The formation energy is relative to tetragonal In and black As (not its usual form).", "The crystal lies 241 meV per atom above another structure of this formula, a measured one (COD 1537448) in space group F-43m. That structure has a formation energy of −0.390 eV per atom and 28.5 Å³ per atom, and is listed with 2 atoms in its primitive cell. On its own mesh of k-points, that structure's gap is 0.1 eV in r²SCAN (a full calculation, which looks between those k-points, may find it up to 1 eV narrower, or closed).", "The relaxed crystal is itself among the listed phases, one from the Materials Project, and the Materials Project or the COD lists a sample in its space group.", "No moments survive from a start with parallel spins."]}, "run_times": {"relaxation_and_ground_state": ["r²SCAN single point, 3 runs (2 atoms): from 5 s (6×6×6 k-mesh, spin-polarised) to 6 s (11×11×11 k-mesh, spin-polarised, light settings) on 4 vCPUs (AMD EPYC), summing to 16 s.", "r²SCAN relaxation, 2 runs (2 atoms): 6 s (2,000 k-points, 3 steps) and 9 s (17×17×17 k-mesh, 4 steps) on 4 vCPUs (AMD EPYC).", "r²SCAN single point with band energies (2 atoms, 1,024 k-points, bands at 145 k-points): 5 s on 4 vCPUs (AMD EPYC).", "Together these used 2.4 vCPU-minutes."]}}